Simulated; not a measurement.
{"formula": "Ra2Cd(PO4)(P2O7)", "space_group": "Imm2", "property": "refractive index and optical absorption", "method": {"name": "r²SCAN by independent particles, moved to HSE06's gap, without excitons, local fields, phonons or spin–orbit coupling", "program": "dft", "known_error": "We have no test on magnets, and in our tests on 54 other crystals with direct gaps over 1.2 eV, it missed the refractive index measured below the gap by 3% on average."}, "notes": ["The onsets share the error of HSE06's gap. We have no test on such magnets, and in our tests on 44 magnetic insulators of 3d metals HSE06 missed the measured gap by 0.7 eV on average.", "Coordinates of k are in the reciprocal axes of the conventional cell.", "The remaining notes are on the crystal's structure and ground state.", "Nearly all the compounds of Ra from which the hull is built are copies of like elements' compounds, so a missing competing phase is likelier than usual.", "Where the moments lie on non-metals, the gap in r²SCAN can be far narrower than a hybrid functional's.", "r²SCAN can choose the wrong magnetic order, or give one to a crystal that really has none."], "caution": "Some of these results are doubtful; see the notes after them.", "structure": {"cell": {"a": 5.659, "b": 12.032, "c": 7.409}, "sites": [["Ra", "4d", 0, 0.3018, 0], ["Cd", "2a", 0, 0, 0.2283], ["P", "2a", 0, 0, 0.6351], ["P", "4d", 0, 0.38, 0.5326], ["O", "2b", 0, 0.5, 0.4339], ["O", "4c", 0.2175, 0, 0.5115], ["O", "4d", 0, 0.0994, 0.766], ["O", "4d", 0, 0.2923, 0.3878], ["O", "8e", 0.2212, 0.3737, 0.6515]], "relaxed_in": "r²SCAN", "starting_structure": "a guess, made by putting other elements into another crystal's structure, with its cell estimated from like compounds, by learned potentials and a fit to DFT's volumes"}, "values": {"refractive_index_at_long_wavelengths": 1.76, "electronic_permittivity": 3.08, "refractive_index_at_589_nm": 1.47, "refractive_index_at_589_nm_by_polarisation": {"along a": 1.32, "along b": 1.67, "along c": 1.39}, "birefringence_at_long_wavelengths": 0.083, "birefringence_at_589_nm": 0.35, "abbe_number": null, "onset_of_direct_absorption_at_1_per_μm_eV": 1.81, "onset_above_band_gap_eV": 0.03, "onset_of_direct_absorption_at_10_per_μm_eV": 2.0, "direct_absorption_at_589_nm_per_μm": 4.3, "efficiency_of_an_ideal_solar_cell_0.5_μm_thick_by_direct_absorption_percent": 21.4}, "ground_state": {"method": "r²SCAN", "program": "dft", "energy_above_hull_meV_per_atom": 49, "magnetic_order": "ferromagnetic", "kind_of_order_is_decided_in_this_method": false}, "notes_on_the_results": {"notes": ["Every transition is moved up by 1.28 eV, which makes the least direct gap 1.81 eV, as in HSE06. The band gap in HSE06 is 1.78 eV, and without phonons nothing is absorbed between the two.", "The transition across r²SCAN's least direct gap, at the zone-boundary point k = (0, 0.5, 0.5), is weak: its Kane energy 2|p|²/m is 0.01 eV, as a mean over polarisations (0.04 along a, 0.00 along b and 0.00 along c). No transition at that point up to 3.0 eV higher has a mean Kane energy of 1 eV.", "Some polarisation reaches 1 per μm at 1.81 eV, and at 1.90 eV all of them do, a spread of 0.09 eV. By axis, it is first reached at 1.81 eV along a, 1.90 eV along b and 1.86 eV along c.", "Up to 9 eV, the mean ε₂, smoothed by 0.1 eV, has peaks of 1.1 at 2.0 eV, 1.5 at 3.2 eV, 0.58 at 6.2 eV and 0.85 at 7.8 eV.", "Light of 589 nm lies above the direct gap, so the index there is the real part of a complex one, which we haven't tested and which can change fast with the wavelength. The mean index doesn't rise from 656 nm to 486, where it is 1.97 and 1.76, so it has no Abbe number.", "Sunlight (AM1.5G) offers 20.1 mA/cm² above the band gap of 1.78 eV, of which a film 500 nm thick on a mirror, with no reflection at its front, absorbs 15.7. With only the radiative loss of a perfect absorber with that gap, a film's efficiency would be 21.4%. That is as uncertain as the absorption near the edge.", "The shift exceeds the gap that it corrects, so the strength of the absorption near the edge is uncertain. Where that absorption is strong, the index is uncertain too, even at long wavelengths. In a magnet one shift for all transitions is crude, and those within an ion's own shell, which colour many such crystals, are missing. Local fields, which are strong in a molecule or a molecular ion, would lower the index most along its bonds, and can halve the birefringence.", "The remaining notes are on the crystal's structure and ground state.", "The magnetic order is undecided, since the lowest states are too close to rank with confidence."]}, "run_times": {"this_property": ["HSE06 single point with band energies (17 atoms, 32 k-points, bands at 5 k-points, spin-polarised): 41 s on 32 vCPUs (Intel Xeon).", "r²SCAN single point with independent-particle optics, 2 runs (17 atoms, 240 k-points, spin-polarised): 60 s (1 k-point for the optics, 33 empty bands) and 8.7 min (64 empty bands, k·p interpolation between the k-points) on 16 vCPUs (Intel Xeon).", "Together these used 2.9 vCPU-hours."]}}